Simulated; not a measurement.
{"formula": "CrSi2", "space_group": "P6_222", "property": "point defect", "of": {"defect": "In on Si's site"}, "method": {"name": "DD-RSH-CAM supercell at one k-point, with the atoms held where r²SCAN left them after a search in PBEsol, and corrected for its size", "program": "VASP 6.6.1, with our DFT code for the band gap and the permittivities, and pydefect 0.10.1 for the correction", "known_error": "Four deep acceptors' levels were 0.4 to 1.2 eV deeper than measured."}, "notes": ["Charges from +1 to −1 were calculated, in a supercell of 72 atoms whose images lie 9.9 Å apart. There, at one mean-value k-point, away from Γ, VASP relaxed six defect structures with PBEsol, and then, with r²SCAN, the best at each charge that the defect held. A relaxation stops, often at its first step in the second functional, once it is predicted to gain under 4 meV more in the first or 8 meV in the second, and that gain is counted. One that runs out of steps may have up to 50 meV left. The size correction (after Kumagai and Oba) uses a static permittivity of 49 to 56 by axis.", "The remaining notes are on the crystal's structure and ground state.", "A real form can lie above another if it is made at high pressure or temperature. DFT can also misrank two forms, as r²SCAN puts rutile above anatase, and hcp Co above bcc.", "r²SCAN puts the magnetic metals Cr, Fe and Co too low in energy beside many of their compounds, so one that has been made can seem unstable, most of all where that element is among its competing phases.", "In an intermetallic compound, boride, carbide or silicide of a transition metal, the gap in r²SCAN can be too wide as well as too narrow."], "caution": "Some of these results are doubtful; see the notes after them.", "values": {"stable_charges": null, "transition_levels": null}, "structure": {"cell": {"a": 4.365, "c": 6.314}, "sites": [["Cr", "3c", 0.5, 0, 0], ["Si", "6i", 0.1662, 0.3324, 0]], "relaxed_in": "r²SCAN", "starting_structure": "a measured one from the Crystallography Open Database"}, "ground_state": {"method": "r²SCAN", "program": "our DFT code", "energy_above_hull_meV_per_atom": 21, "magnetic_order": "none"}, "notes_on_the_results": {"notes": ["VASP then ran DD-RSH-CAM on two of the defect's structures and on the perfect cell, with the atoms held. Those are the states that were stable in r²SCAN or might become so, and the hybrid hasn't tested any other charge. The valence-band top is the perfect cell's highest level, moved by r²SCAN's step from its k-point to the true top, and the gap of 1.3 eV is DD-RSH-CAM's by our DFT code. DD-RSH-CAM's share of exact exchange falls from 100% at short range to 4% at long range, which is the inverse of the crystal's electronic permittivity, and is half way between at 0.3 Å. Where a band edge is made of d levels whose shell isn't full, DD-RSH-CAM's gap can be far too wide: by 1 to 3 eV in the monoxides from MnO to NiO (Liu et al., 2020, J. Phys.: Condens. Matter 32, 015502). In our tests it is 0.7 eV too wide in TiO₂, whose shell is empty, and in LiCoO₂, whose cobalt has no moment, it is 6.5 eV where HSE06 gives 4.2.", "Its levels in DD-RSH-CAM aren't settled, since not every run finished soundly.", "Counting from the valence-band top, the study from r²SCAN's energies, in HSE06's gap of 1.4 eV, has (0/−1) not settled.", "These further numbers aren't settled. DD-RSH-CAM has only a state at a charge of −1, and so no level.", "The remaining notes are on the crystal's structure and ground state.", "The crystal lies 21 meV per atom above another structure of this formula, one from the Materials Project in space group I4/mmm."]}, "run_times": {"this_property": ["Our DFT code, r²SCAN DFPT permittivity and Born charges with their ground state (9 atoms, 486 k-points, 486-point k-mesh for the density and further k-points of its own for the field's response): 17 s on 16 vCPUs (Intel Xeon).", "Our DFT code, RPA@r²SCAN dielectric matrix at one q-point with its ground state (9 atoms, 2×2×2 k-mesh, 935 empty bands, 150 eV screening cutoff): 10 s on 16 vCPUs (Intel Xeon).", "Our DFT code, DD-RSH-CAM single point (9 atoms, 180 k-points): 19 s on 16 vCPUs (AMD EPYC).", "Our DFT code, DD-RSH-CAM's screened stand-in single point with band energies (9 atoms, 180 k-points, bands at 2 k-points): 36 s on 16 vCPUs (AMD EPYC).", "Our DFT code, r²SCAN single point (9 atoms, 108 k-points): 5 s on 4 vCPUs (AMD EPYC).", "Our DFT code, HSE06 single point with band energies (9 atoms, 180 k-points, bands at 2 k-points): 39 s on 16 vCPUs (AMD EPYC).", "Our DFT code, r²SCAN single point with band energies (9 atoms, 245 k-points, bands at 4 k-points): 5 s on 4 vCPUs (AMD EPYC).", "Our DFT code, r²SCAN DFPT Γ-point phonons, permittivity and Born charges with their ground state (9 atoms, 486 k-points, 486-point k-mesh for the density and further k-points of its own for the field's response): 30 s on 16 vCPUs (AMD EPYC).", "pydefect, finite-size charge corrections, 6 runs: 2 to 3 s each on 4 vCPUs (AMD EPYC), summing to 15 s.", "Its runs, timed or not, include those on the perfect crystal, and the semilocal search for the defect's structures."]}}